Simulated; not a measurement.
{"formula": "WNiRhPt", "space_group": "I-4m2", "property": "optical response and colour of a metal", "method": {"name": "r²SCAN", "program": "dft", "known_error": "In our tests on 21 metals, its reflectance near 633 nm missed the measured one by 4 percentage points in the median, but by 19 to 28 in copper, TiN and AuAl₂, and in an earlier test by 38 in VN."}, "notes": ["The spectrum is that of independent particles, without local fields or spin–orbit coupling. The free electrons' damping isn't calculated, but taken as 0.1 eV. The transitions between bands are smeared by 0.1 eV, and their lifetimes, which would smooth peaks and dips, are left out.", "A reflectance is a flat surface's at normal incidence, and the colour is that of its mirror reflection in daylight. They and ε are means over polarisations. The film is free-standing and has that mean ε, and the sunlight is AM1.5G. The sphere is far smaller than the wavelength, and a value for a range is a mean over photon energy.", "The lowest plasmon is taken as the first energy at which ε₁ rises through zero with an ε₂ under 2, or under 5 if that zero is sharp."], "structure": {"cell": {"a": 3.809, "c": 7.551}, "sites": [["W", "2a", 0, 0, 0], ["Ni", "2b", 0, 0, 0.5], ["Rh", "2c", 0, 0.5, 0.25], ["Pt", "2d", 0, 0.5, 0.75]], "relaxed_in": "r²SCAN", "starting_structure": "a calculated one from the Alexandria database"}, "values": {"unscreened_plasma_energy_of_free_electrons_eV": 4.96, "least_unscreened_plasma_energy_over_polarisations_eV": 4.82, "polarisation_of_plasmon_and_onset": "none, as they are those of the mean ε", "lowest_plasmon_eV": null, "interband_onset_eV": null, "reflectance_percent": {"450 nm": 65, "550 nm": 59, "633 nm": 60, "650 nm": 60}, "permittivity_at_633_nm": {"ε1": 12, "ε2": 37}, "interband_ε2": {"0.5 eV": 35, "0.75 eV": 41, "1 eV": 32, "1.25 eV": 30, "1.5 eV": 32, "2 eV": 36, "3 eV": 41, "5 eV": 8.7}, "colour_CIELAB": {"L*": 82, "a*": 2, "b*": -5, "C*": 5}, "sunlight_absorbed_by_an_opaque_piece_percent": 39, "daylight_through_a_10_nm_film_percent": 11, "width_of_hyperbolic_range_eV": 0.0, "absorption_of_a_small_sphere_in_water_um2_per_um3": {"400 to 700 nm": 5.9, "700 to 1350 nm": 3.3}, "mean_interband_ε2_from_800_to_2500_nm": 34}, "ground_state": {"method": "r²SCAN", "program": "dft", "energy_above_hull_meV_per_atom": 0, "magnetic_order": "none"}, "notes_on_the_results": {"notes": ["The free electrons' plasma energy is 4.96 eV (4.8 across c and 5.2 along c). The mean ε₁ first rises through zero at 0.81 eV, but with an ε₂ of 45 that is too damped to count as a plasmon. The mean ε has no plasmon up to 24 eV.", "Up to 8 eV, the mean ε₂ of the transitions between bands has local peaks of 42 at 0.7 eV and 48 at 2.8 eV. It is already over 1 at 0.3 eV, the lowest energy that is looked at, so no onset is given.", "At 633 nm, depending on the polarisation, it reflects 63% across c and 54% along c, a contrast of 9 points.", "The absorption of a small sphere of it in water has no strong, clear peak between 0.5 and 5 eV, but rises to 54 μm² per μm³ by 5 eV. The sphere's plasmon needs ε₁ near −3.5 and a small ε₂.", "From 0.62 eV to 0.92 eV, ε₁ is negative for one polarisation and positive for another, and that is the widest of several such stretches. But to count as hyperbolic it has to be larger in size than ε₂ in both, and no such range is 0.05 eV wide. Within that stretch it comes nearest at 0.74 eV, where ε is 5.5 + 55i across c and −17 + 33i along c."]}, "run_times": {"this_property": ["r²SCAN single point with independent-particle optics (4 atoms, 1,024 k-points, 73 bands, k·p interpolation between the k-points): 63 s on 4 vCPUs (AMD EPYC)."]}}